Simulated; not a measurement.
{"formula": "PtS", "space_group": "P4_2/m", "property": "surface energy and band edges", "of": {"face": "(0 0 1)", "terminations": ["half a plane of Pt, with 2 S at 0.15 Å beneath it as cut", "half a plane of Pt, with 2 S at 0.15 Å beneath it as cut"]}, "method": {"name": "r²SCAN on a slab, with HSE06 for the band edges that are marked so", "program": "dft", "known_error": "In our tests on ten faces, ionisation energies were on average 0.4 eV off in HSE06 and 0.8 in r²SCAN, and up to 1.1 and 1.7 too low (MgO), and seven faces' affinities 0.3 and 0.4 eV off on average, and up to 0.9 and 1.2; the surface energy is untested."}, "notes": ["The band edges given are the crystal's own.", "The surface stress is rough: in our test on one face of a metal, it went from 0.8 to 1.9 N/m with the mesh and the thickness.", "The cut leaves half of one plane on each side, and a face that ends in a whole plane can have very different values.", "The cut breaks 14.4 Pt–S (2.34 to 2.35 Å) bonds per nm², for the two new faces together.", "The slab's two sides end in the same planes, but their atoms may lie differently, so its energy and stress are their means, and any pair of numbers has one for each.", "The slab is bare and stoichiometric. A learned potential (PET-OMat) chose its cut and starting positions, from which r²SCAN relaxed it, with its middle held. A reconstruction may have been missed.", "The values leave out spin–orbit coupling.", "The remaining notes are on the crystal's structure and ground state.", "A real form can lie above another if it is made at high pressure or temperature. DFT can also misrank two forms, as r²SCAN puts rutile above anatase, and hcp Co above bcc."], "caution": "Some of these results are doubtful; see the notes after them.", "values": {"mean_surface_energy_J_per_m2": 1.4, "ionisation_energy_eV": [6.03, 6.07], "electron_affinity_eV": [5.56, 5.6], "ionisation_energy_hse06_eV": [6.58, 6.55], "electron_affinity_hse06_eV": [5.33, 5.29], "work_function_eV": [5.82, 5.86], "mean_tensile_surface_stress_averaged_over_directions_N_per_m": 1.9, "outer_atoms_move_out_from_slab_middle_A": [{"Pt": -0.74}, {"Pt": -0.48}]}, "structure": {"cell": {"a": 6.449, "c": 6.618}, "sites": [["Pt", "2c", 0, 0.5, 0], ["Pt", "2e", 0, 0, 0.25], ["Pt", "4j", 0.4709, 0.2557, 0], ["S", "8k", 0.1936, 0.3073, 0.227]], "relaxed_in": "r²SCAN", "starting_structure": "a calculated one from the Materials Project", "slab": {"atoms": 96, "thickness_A": 19.9, "surface_cell": {"a": 6.45, "b": 12.9, "gamma": 90.0}}}, "ground_state": {"method": "r²SCAN", "program": "dft", "energy_above_hull_meV_per_atom": 36, "magnetic_order": "none"}, "notes_on_the_results": {"notes": ["Relaxing forms new Pt–S bonds of 2.41 Å in place of severed ones.", "It moves S atoms by up to 1.7 Å, so the values are of a face that has rearranged, and may no longer end as it was cut.", "The slab has no gap, because its faces have states of their own or charge passes between them. Moments or a larger reconstruction could open a gap and lower the energy.", "HSE06 was run on a mesh that is coarse for a slab with no gap, so its band edges are less sure.", "Another cut of this face gives 1.48 J/m², as the mean of its two sides.", "Another cut of this face gives 1.38 J/m².", "The remaining notes are on the crystal's structure and ground state.", "The crystal lies 36 meV per atom above another structure of this formula, a measured one (COD 1011334) in space group P4_2/mmc.", "In r²SCAN, a gap as narrow as this crystal's is often half the real one, or less."]}, "run_times": {"this_property": ["The learned potential PET-OMat, first guess at the structure, which DFT may not use (16 atoms): 12 s on 4 vCPUs (Intel Xeon).", "The learned potential PET-OMat, screening and relaxations of candidate slabs, 5 runs: from 87 s (at most 128 atoms, 1 face) to 12 min (at most 128 atoms, 13 faces) on 16 vCPUs, summing to 21 min.", "r²SCAN relaxation in a fixed cell, 13 runs (cell with vacuum): from 2.9 min (32 atoms, 16 k-points, 5 steps) to 68 min (96 atoms, 18 k-points, 5 steps) on 16 vCPUs (AMD EPYC), summing to 4.1 h.", "r²SCAN single point, 27 runs: from 16 s (16 atoms, 810 k-points) to 17 min (96 atoms, 45 k-points, cell with vacuum) on 16 vCPUs, summing to 2.0 h.", "r²SCAN single point, 3 runs (16 atoms): from 15 s (150 k-points) to 26 s (160 k-points) on 4 vCPUs (AMD EPYC), summing to 62 s.", "r²SCAN single point, 3 runs (96 atoms, 45 k-points, cell with vacuum): 15 to 16 min each on 32 vCPUs (AMD EPYC), summing to 46 min.", "r²SCAN single point with band energies, 2 runs (cell with vacuum): 7.7 min (80 atoms, 20 k-points, bands at 17 k-points) and 24 min (96 atoms, 16 k-points, bands at 14 k-points) on 16 vCPUs (AMD EPYC).", "r²SCAN single point with band energies, 2 runs (16 atoms, bands at 1 k-point): 9 s (54 k-points) and 14 s (5×5×5 k-mesh) on 4 vCPUs (AMD EPYC).", "HSE06 single point with band energies (16 atoms, 54 k-points, bands at 5 k-points): 78 s on 16 vCPUs (AMD EPYC).", "HSE06 single point, 2 runs (cell with vacuum): 31 min (32 atoms, 16 k-points) and 99 min (48 atoms, 6 k-points) on 16 vCPUs (AMD EPYC).", "HSE06 single point, 3 runs (64 atoms, cell with vacuum): from 39 min (4 k-points) to 68 min (8 k-points) on 32 vCPUs (AMD EPYC), summing to 2.8 h.", "Together these used 262 vCPU-hours.", "These runs were for 6 cuts of its faces together."]}}